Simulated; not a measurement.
{"formula": "VZn3", "space_group": "P4/mmm", "property": "electron–phonon coupling and superconductivity", "method": {"name": "An attempt at harmonic phonons and their coupling to the electrons by linear response in r²SCAN, without spin–orbit coupling, and then at the isotropic Eliashberg equations, with an assumed μ* of 0.13, the conventional value (arXiv:cond-mat/9604124), which we take at the phonons' root mean square energy", "program": "dft", "known_error": "In our tests on 39 superconductors it gave 0.3 to 5.5 times the measured transition temperature, and typically 1.3 times, on 20 its λ was typically 1.5 times the value inferred from experiment, and a few metals that hardly superconduct, or don't, got transitions of up to 12 K."}, "notes": ["The remaining notes are on the crystal's structure and ground state.", "r²SCAN can give a metal moments that are too large, or that the real one lacks, and can choose the wrong order."], "caution": "Some of these results are doubtful; see the notes after them.", "structure": {"cell": {"a": 3.877, "c": 3.698}, "sites": [["V", "1a", 0, 0, 0], ["Zn", "1c", 0.5, 0.5, 0], ["Zn", "2e", 0, 0.5, 0.5]], "relaxed_in": "r²SCAN", "starting_structure": "a measured one from the Crystallography Open Database"}, "values": {"electron_phonon_coupling_lambda": null, "superconducting_temperature_K": null}, "ground_state": {"method": "r²SCAN", "program": "dft", "energy_above_hull_meV_per_atom": 0, "magnetic_order": "antiferromagnetic"}, "notes_on_the_results": {"notes": ["No value is given. The ground state has moments, which a run in PBEsol didn't keep, and this calculation is of the crystal without them.", "The run's numbers follow all the same. They may be far off.", "The DFT code relaxed the crystal again in r²SCAN, where its volume is 2.8% smaller, its cell's proportions change by 5% and its space group becomes Pm-3m. Linear response gave its harmonic phonons and their coupling to the electrons, on a mesh that stands for a supercell 13 Å wide. The electrons' smearing of 0.4 eV, with which the phonons were calculated, can hide a weak charge-density wave. For the sums over the Fermi surface, the phonons and their coupling were interpolated onto a much denser mesh.", "Coupling: λ = 0.15, with 0.45 states per eV per atom at r²SCAN's Fermi level. The phonons that couple have a logarithmic mean of 21.9 meV and a root mean square of 24.8 meV, so λ⟨ω²⟩ = 92 meV². That product goes inversely as the mass of the atoms that move, so it weighs light atoms most, and compares the strength of scattering only between crystals of like masses. The highest phonon is 34.5 meV.", "Phonons under 21.5 meV give half of λ. By wavevector, the 41% of the zone that couples most strongly gives half. The three lowest of the 12 branches give 21%. By the atoms that move, V gives 0.05 and Zn gives 0.10.", "Transition: the isotropic Eliashberg equations give none down to 0.1 K with an assumed repulsion of μ* = 0.13, or even 0.10.", "The coupling makes the electrons 1 + λ = 1.15 times as heavy, and with that their heat capacity over the temperature is γ = 4.91 mJ/(mol K²) per formula unit. The bands alone give a plasma energy of E = 4.0 eV and a Fermi speed of v = 0.43 × 10⁶ m/s, in the mean over directions. With no isotropic transition, no gap, penetration depth or coherence length is given.", "With an eighth of the points on the mesh for the Fermi surface, λ comes out within 1%. The full mesh's density of states is within 3% of the converged one. The phonons' own mesh wasn't refined.", "The remaining notes are on the crystal's structure and ground state.", "The crystal's relaxation began in space group Pm-3m with 4 atoms in the primitive cell, and didn't keep that symmetry."]}, "run_times": {"this_property": ["r²SCAN single point (4 atoms, 150 k-points): 4 s on 4 vCPUs (AMD EPYC).", "r²SCAN relaxation (4 atoms, 640 k-points, 5 steps): 8 s on 4 vCPUs (AMD EPYC).", "r²SCAN relaxation (4 atoms, 3,920 k-points, 4 steps): 9 s on 16 vCPUs (AMD EPYC).", "r²SCAN DFPT electron–phonon coupling with its ground state, Boltzmann resistivity and Eliashberg equations (4 atoms, 864 k-points, 32-point q-mesh, 16,384-point fine k- and q-mesh): 9.7 min on 16 vCPUs (AMD EPYC).", "Together these used 2.6 vCPU-hours."]}}